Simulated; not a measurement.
{"formula": "Sr8P2N3", "space_group": "C2/m", "property": "magnetic ground state among collinear orders", "method": {"name": "r²SCAN+rVV10", "program": "dft", "known_error": "On metals with no moment on V to Ni or in an f shell in our tests, it told rightly whether a magnet has a net moment or is an antiferromagnet in 4 of 7, gave moments to 7 of 18 that have no magnetic order, and made weak magnets' moments several times too large. Its competing phases and elements may have used any of our builds. Put on one zero, their energies agreed within 0.13 meV per atom in nine of ten, but about one magnetic run in fifty ended in another state."}, "notes": ["The moments are spins alone, and a site's is that within a sphere whose radius is about 0.4 of its atom's shortest bond.", "The polarisation is averaged over about 0.1 eV.", "r²SCAN+rVV10 can give a metal moments that are too large, or that the real one lacks, and can choose the wrong order."], "caution": "Some of these results are doubtful; see the notes after them.", "values": {"magnetic_order": "ferromagnetic", "kind_of_order_is_decided_in_this_method": false, "net_moment_μB_per_formula_unit": 0.87, "magnetisation_T": 0.028, "site_moments_μB": {"P": 0.04}, "spin_polarisation_at_fermi_level_percent": 58, "list_of_orders": [{"order": "parallel spins", "energy_meV_per_magnetic_atom": 0}, {"order": "no moments", "energy_meV_per_magnetic_atom": 35}]}, "structure": {"cell": {"a": 14.854, "b": 7.752, "c": 6.714, "beta": 108.77}, "sites": [["Sr", "4i", 0.096, 0, 0.4038], ["Sr", "4i", 0.3943, 0, 0.557], ["Sr", "8j", 0.1058, 0.2297, 0.8983], ["P", "4i", 0.2616, 0, 0.8208], ["N", "2a", 0, 0, 0], ["N", "4h", 0, 0.2562, 0.5]], "relaxed_in": "r²SCAN+rVV10", "starting_structure": "a calculated one from the Alexandria database"}, "ground_state": {"method": "r²SCAN+rVV10", "program": "dft", "energy_above_hull_meV_per_atom": 98}, "notes_on_the_results": {"notes": ["By their coarse meshes of k-points, the list's energies can be several meV off.", "The magnetic order is undecided, since no order with opposed spins was tried. The values are for parallel spins.", "This is the lowest state found from two collinear starts. The list's distances and energies, per magnetic atom, are from rougher runs with fewer k-points, on the structure relaxed from parallel spins. With the two compared states relaxed and with the full k-points, the best other state lies 34 meV per magnetic atom higher. Most of the moment lies outside the spheres of the atoms that count as magnetic, so these energies aren't couplings between those atoms' spins. The atoms that count as magnetic here are all of the P and 2/3 of the N."]}}